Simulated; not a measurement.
{"formula": "Y3Pd7Ge2", "space_group": "I4/mmm", "property": "Bader charges", "method": {"name": "r²SCAN, with Bader's analysis of the density", "program": "our DFT code", "known_error": "In our tests on over 100 crystals, our DFT code's and VASP's mean charges of an element differed by 0.01 e in the median, and by about 0.3 e at most, in perchlorates, where our DFT code's match a calculation with all the electrons."}, "notes": ["Sites are numbered by element in the order of the structure's list, and are given only where an element's atoms differ by 0.05 e or more.", "A Bader charge is not an oxidation state: in a salt it's usually smaller, and in an alloy it also counts how the atoms share the space.", "Our own script averages the atoms' charges, and gives any maximum of the density on a bond between two like atoms of a non-metal or metalloid to those atoms.", "Electrons between the atoms, as in an electride, count as an atom's unless the density has a maximum there."], "values": {"mean_charges_e": {"Y": 1.77, "Pd": -0.71, "Ge": -0.15}, "charges_of_unlike_sites_e": {"Y1": 1.72, "Y2": 1.79, "Pd1": -0.68, "Pd2": -0.98, "Pd3": -0.59}, "mean_basin_volumes_Å3": {"Y": 14.6, "Pd": 20.4, "Ge": 17.0}}, "structure": {"cell": {"a": 4.016, "c": 27.361}, "sites": [["Y", "2a", 0, 0, 0], ["Y", "4e", 0, 0, 0.1745], ["Pd", "2b", 0, 0, 0.5], ["Pd", "4e", 0, 0, 0.2779], ["Pd", "8g", 0, 0.5, 0.0782], ["Ge", "4e", 0, 0, 0.3692]], "relaxed_in": "r²SCAN", "starting_structure": "a calculated one from the Alexandria database"}, "ground_state": {"method": "r²SCAN", "program": "our DFT code", "energy_above_hull_meV_per_atom": 79, "magnetic_order": "none"}, "run_times": {"this_property": ["Our DFT code, r²SCAN single point with Bader charges (12 atoms, 400 k-points): 29 s on 4 vCPUs (AMD EPYC)."]}}